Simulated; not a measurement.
{"formula": "Ce3Ni6Si2", "space_group": "Im-3m", "property": "relaxed structure and formation energy", "method": {"name": "r²SCAN", "program": "dft", "known_error": "On magnetic metals in our tests, it missed measured formation enthalpies by 0.08 eV per atom and volumes by 2% on average. Its competing phases and elements may have used any of our builds. Put on one zero, their energies agreed within 0.13 meV per atom in nine of ten, but about one magnetic run in fifty ended in another state."}, "notes": ["A learned potential took the relaxation's first steps, and DFT finished it. No distortion of lower symmetry was looked for, except any that an order of spins or orbitals brings, so the crystal may be unstable against one.", "The hull is built from a list of measured and predicted phases of these elements, in the same method. Most of those were relaxed by a learned potential and then loosely by DFT, which in a few left the potential's cell as it was.", "In our tests the cohesive energies of 22 transition metals missed by 0.4 eV per atom on average, and a compound carries its elements' errors in proportion.", "The states at the Fermi level are averaged over about 0.1 eV.", "The formation energy is relative to fcc Ce, ferromagnetic fcc Ni and diamond Si.", "Our list of phases has no other structure of this formula, so none was compared.", "r²SCAN leaves the 4f electron of trivalent Ce at the Fermi level, which can make an insulator a metal. A partly filled 4f shell has several states in r²SCAN, and a calculation can end in one that is up to 0.1 eV per atom above the lowest.", "r²SCAN can give a metal moments that are too large, or that the real one lacks, and can choose the wrong order.", "The moment on Ce is the spin alone, without the orbital moment, which opposes the spin and is usually larger."], "values": {"formation_energy_eV_per_atom": -0.553, "energy_above_hull_meV_per_atom": 26, "cohesive_energy_eV_per_atom": 5.02, "band_gap_eV": 0.0, "states_at_fermi_level_per_eV_per_atom": 0.94, "unenhanced_sommerfeld_coefficient_mJ_per_K2_per_mol_of_atoms": 2.21, "density_g_per_cm3": 8.16, "volume_Å3_per_atom": 15.33, "magnetic_order": "ferromagnetic", "kind_of_order_is_decided_in_this_method": true, "net_moment_μB_per_formula_unit": 2.99, "dimensions_of_bonding": 3, "is_polar": false, "nearest_neighbours_Å": {"Ni–Si": 2.44, "Ce–Ni": 2.79}, "neighbours": {"Ce": "8 Ni (4 at 2.79 and 4 at 2.99 Å), 4 Si at 3.11 Å and 4 Ce at 3.50 Å", "Ni": "2 Si at 2.44 Å, 6 Ni (4 at 2.53 and 2 at 2.88 Å) and 4 Ce (2 at 2.79 and 2 at 2.99 Å)", "Si": "6 Ni at 2.44 Å and 6 Ce at 3.11 Å [icosahedron]"}, "lowest_mixture_of_other_formulas": [{"formula": "CeNi4Si", "space_group": "Cmmm", "share_of_atoms": 0.436, "formation_energy_eV_per_atom": -0.556, "structure_is_from": "the Materials Project"}, {"formula": "CeNi", "space_group": "Fd-3m", "share_of_atoms": 0.291, "formation_energy_eV_per_atom": -0.386, "structure_is_from": "Alexandria"}, {"formula": "CeNi2Si2", "space_group": "P4/nmm", "share_of_atoms": 0.273, "formation_energy_eV_per_atom": -0.823, "structure_is_by_analogy": true}], "energy_above_that_mixture_meV_per_atom": 26}, "measured": ["Measured at an unlisted temperature: a = 8.858 Å (Hladyschewskyj et al., Zeitschrift für anorganische und allgemeine Chemie 344, 95, 1966; COD 1537333). The relaxed volume is 3.0% smaller. In the measured cell, the relaxed fractional coordinates put every atom within 0.08 Å of its measured place.", "Measured: volume 15.80 Å³/atom (diffraction)."], "structure": {"cell": {"a": 8.77}, "sites": [["Ce", "12e", 0.2821, 0, 0], ["Ni", "24h", 0, 0.3361, 0.3361], ["Si", "8c", 0.25, 0.25, 0.25]], "relaxed_in": "r²SCAN", "before_relaxation": {"source": "a measured one from the Crystallography Open Database", "space_group": "Im-3m", "cell": {"a": 8.858}, "sites": [["Ce", "12e", 0.28, 0, 0], ["Ni", "24h", 0, 0.33, 0.33], ["Si", "8c", 0.25, 0.25, 0.25]]}}, "notes_on_the_results": {"notes": ["The CeNi₂Si₂ in the mixture lies 16 meV per atom below a measured form, which is in space group I4/mmm (COD 1526699).", "The relaxed crystal is itself among the listed phases, one from the Materials Project, and the Materials Project or the COD lists a sample in its space group."]}, "run_times": {"relaxation_and_ground_state": ["r²SCAN single point, 2 runs (22 atoms): 17 s (6×6×6 k-mesh, light settings) and 18 s (3×3×3 k-mesh, spin-polarised) on 4 vCPUs (AMD EPYC).", "r²SCAN single point, 12 runs (spin-polarised): from 11 s (22 atoms, 6×6×6 k-mesh, light settings) to 3.1 min (44 atoms, 108 k-points, light settings) on 16 vCPUs (AMD EPYC), summing to 7.8 min.", "r²SCAN relaxation (22 atoms, 5×5×5 k-mesh, spin-polarised, 4 steps): 19 s on 16 vCPUs (AMD EPYC).", "r²SCAN single point, 2 runs (22 atoms, 6×6×6 k-mesh, spin-polarised, light settings): 7.7 to 8.8 min each on 16 vCPUs (AMD EPYC).", "r²SCAN single point (22 atoms, 6×6×6 k-mesh, spin-polarised, light settings): 5.1 min on 32 vCPUs (AMD EPYC).", "r²SCAN single point with band energies (22 atoms, 7×7×7 k-mesh, bands at 47 k-points, spin-polarised): 38 s on 16 vCPUs (AMD EPYC).", "Together these used 9.5 vCPU-hours."]}}